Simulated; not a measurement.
{"formula": "SrTiO3", "space_group": "R-3c", "property": "point defect", "of": {"defect": "N on O's site"}, "method": {"name": "HSE06 supercell at one k-point, with the atoms held where r²SCAN left them after a search in PBEsol, and corrected for its size", "program": "VASP 6.6.1, with our DFT code for the band gap and the permittivities, and pydefect 0.10.1 for the correction", "known_error": "Only two deep acceptors' levels were checked, which were 0.06 and 0.13 eV deeper than measured."}, "notes": ["Charges from +3 to −1 were calculated, in a supercell of 60 atoms whose images lie 9.6 Å apart. There, at one mean-value k-point, away from Γ, VASP relaxed 18 defect structures with PBEsol, and then, with r²SCAN, the best at each charge that the defect held. A relaxation stops, often at its first step in the second functional, once it is predicted to gain under 4 meV more in the first or 8 meV in the second, and that gain is counted. One that runs out of steps may have up to 50 meV left. The size correction (after Kumagai and Oba) uses a static permittivity taken as over 200. In our DFT code's perturbation theory with r²SCAN a polar vibration is imaginary, at 92i cm⁻¹, so the crystal has no static permittivity of its own, and that vibration is taken as real and very soft.", "In such a compound of Ti, HSE06's gap may be too wide as well as too narrow, and the levels' depths err with it.", "The remaining notes are on the crystal's structure and ground state.", "The gap in r²SCAN is typically 20 to 30% too narrow, by our tests."], "caution": "Some of these results are doubtful; see the notes after them.", "values": {"host_band_gap_eV": 3.4, "stable_charges": [3, 2, -1], "further_charges_may_be_stable": true, "transition_levels": [{"charges": "+3/+2", "above_valence_band_eV": 1.1, "below_conduction_band_eV": 2.3}, {"charges": "+2/-1", "above_valence_band_eV": 1.6, "below_conduction_band_eV": 1.8}]}, "structure": {"cell": {"a": 5.526, "c": 13.518}, "sites": [["Sr", "6a", 0, 0, 0.25], ["Ti", "6b", 0, 0, 0], ["O", "18e", 0.4815, 0, 0.25]], "relaxed_in": "r²SCAN", "starting_structure": "a calculated one from the Open Quantum Materials Database"}, "ground_state": {"method": "r²SCAN", "program": "our DFT code", "energy_above_hull_meV_per_atom": 0, "magnetic_order": "none"}, "notes_on_the_results": {"notes": ["By its imaginary polar vibration the perfect crystal would distort at 0 K, and these numbers are for the undistorted form.", "VASP then ran HSE06 on five of the defect's structures and on the perfect cell, with the atoms held. Those are the states that were stable in r²SCAN or might become so, and the hybrid hasn't tested any other charge. The valence-band top is the perfect cell's highest level, moved by r²SCAN's step from its k-point to the true top, and the gap of 3.4 eV is HSE06's by our DFT code.", "As the Fermi level rises through the gap, the defect's charge goes from +3 to +2, then −1. (+3/+2) lies 1.10 eV above the valence-band top and 2.30 eV below the conduction-band bottom. (+2/−1) lies 1.60 eV above the valence-band top and 1.80 eV below the conduction-band bottom. It takes more than one electron at once (negative U), and there the charge +1 lies 0.50 eV higher and 0 lies 0.25 eV higher.", "Counting from the valence-band top, the study from r²SCAN's energies, in the same gap, has (+3/+2) at 1.13 eV; (+2/−1) at 1.48 eV.", "At a charge of −1, it has 2 Ti at 1.87 Å and 1 Sr at 2.70 Å, where O had 2 Ti at 1.96 Å and 1 Sr at 2.66 Å. At a charge of +2, with one unpaired electron and 58% of the atoms' spin on one N, it has 1 O at 1.36 Å and 2 Ti at 2.06 to 2.13 Å, where O had 2 Ti at 1.96 Å and 1 Sr at 2.66 Å (of which 1 Sr is now 2.87 Å away), and one O atom has moved 1.3 Å towards the defect's site. At a charge of +3, with two unpaired electrons and 81% of the atoms' spin on one N and one O, it has 1 O at 1.28 Å, where O had 2 Ti at 1.96 Å and 1 Sr at 2.66 Å (of which 1 Sr is now 3.07 Å away and 2 Ti are now 2.21 Å away), and lies 0.4 Å off the site, and one O atom has moved 1.2 Å towards the defect's site.", "At a charge of +3, HSE06 leaves a force of 1.0 eV/Å, net of any in the perfect cell, on an atom, so that state might gain up to some tenths of an eV by relaxing.", "No charge more positive than +3 was calculated, though it may reach one, so a level may be missing. Each charge's spin was chosen at a k-point that splits degenerate levels, and in PBEsol unless another came close there, so a higher one may be the true one. Only the nearest neighbours are listed, so longer bonds may be left out."]}, "run_times": {"this_property": ["Our DFT code, r²SCAN single point, 2 runs (10 atoms): 6 s (4×4×4 k-mesh) and 6 s (7×7×7 k-mesh) on 4 vCPUs (AMD EPYC).", "Our DFT code, HSE06 single point (10 atoms, 4×4×4 k-mesh): 10 s on 16 vCPUs (AMD EPYC).", "Our DFT code, r²SCAN single point with band energies (10 atoms, 243 k-points, bands at 4 k-points): 7 s on 4 vCPUs (AMD EPYC).", "Our DFT code, r²SCAN DFPT Γ-point phonons, permittivity and Born charges with their ground state (10 atoms, 5×5×5 k-mesh, further k-points of its own for the field's response): 19 s on 16 vCPUs (AMD EPYC).", "pydefect, finite-size charge corrections, 24 runs: 2 to 5 s each on 4 vCPUs, summing to 71 s.", "Its runs, timed or not, include those on the perfect crystal, and the semilocal search for the defect's structures."]}}